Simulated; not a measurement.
{"material": "amorphous SiO₂/largely crystalline HfO₂ with an oxide layer of 50% La and 50% Na, at 10.9×10¹⁴ cations/cm²", "family": "thinner and thicker dipole layers between amorphous silica and largely crystalline hafnia", "design": {"dopant": "Na", "codopant": "La", "share": 50, "cations": 12}, "added_cations_1e14_per_cm2": {"La": 5.44, "Na": 5.44}, "method": "Learned potentials made this structure. NEP89 quenched the two films, and PET-MAD relaxed them, and then, with every mass set to 25 u, melted the middle of the stack at 5000 K, held it at 3200 K for 4.5 ps, cooled it to 1400 K in 9 ps and then to 100 K, and relaxed it. r²SCAN at 500 eV (PAW, Γ point, dipole correction) then relaxed it for up to 12 steps, towards 0.12 eV/Å. Atoms tagged 0 stayed where the potentials put them, and those tagged 2 moved as one body. The undoped stacks' and crystalline oxides' values were calculated beforehand in the DFT code, with the same PAW files. A threshold shift is the vacuum step of a blank, which is the same stack with a layer of HfO₂, less this stack's. The blank's layer has as many cations as this one. What HSE06 adds to the blank is taken from a blank with eight. No cell was tested for whether bonds still join the silica to the hafnia.", "check_against_measurements": "At this dose the method failed its check. With La, Al and Y, mean shifts from the blank were 0.37 V off, where predicting no shift gives 0.29, though the three came out in the measured order. From the stack with no layer, which wasn't the check's zero, they were 0.20 V off. The measured values were interpolated or scaled from other doses, and the other elements and quantities are unchecked at this one. Measured with La alone, in other stacks: −55 mV for each 10¹⁴/cm² (Suarez-Segovia et al., IEEE Electron Device Letters), and −0.35 V from a cap of unknown dose (Sato et al., VLSI Symposium 2008). No measured shift was compared for Na.", "limits": "There is no silicon channel, gate metal or fixed charge, and the layer was put at the interface by hand. The potentials have no explicit long-range electrostatics. PET-MAD's energies favour large dipoles more than r²SCAN's do, so it probably exaggerates differences between layers. The slab's free faces can set its gap. The melt's height is fixed by an assumed volume for each oxide, which the added thickness mostly repeats.", "note": "This is one small glass. Its step scatters from glass to glass by 0.6 to 1.2 V, depending on the layer, so only the mean of many is a prediction. A state's shares are as the DFT code divides it among the atoms, and another division would give other shares.", "zero_of_the_shifts": "The blank only adds HfO₂ to HfO₂, which should shift nothing, yet its vacuum step lies 0.41 ± 0.05 V from that of the stack with no layer, for an unknown cause. So the zero of these shifts is unsure by about that much, and those from the blank were mostly more negative than the measured ones.", "threshold_shift_of_all_cells_V": {"mean": -1.613, "standard_error": 0.081, "cells": 126, "mean_from_the_stack_with_no_layer": -1.198}, "r2SCAN": {"vacuum_step_hafnia_less_silica_eV": 0.752, "slab_gap_eV": 3.11, "highest_filled_state_shares": {"O": 0.95, "Si": 0.0, "Hf": 0.04, "Na": 0.0, "La": 0.0}, "lowest_empty_state_shares": {"O": 0.67, "Si": 0.27, "Hf": 0.0, "Na": 0.04, "La": 0.02}, "threshold_shift_V": -2.683, "largest_force_left_eV_per_angstrom": 0.051, "dopants": {"La": {"effective_coordination_number": 5.03, "oxygen_bond_angstrom": 2.404, "share_of_its_oxygens_on_Si": 0.38, "share_of_its_oxygens_on_Hf": 0.52}, "Na": {"effective_coordination_number": 4.66, "oxygen_bond_angstrom": 2.402, "share_of_its_oxygens_on_Si": 0.58, "share_of_its_oxygens_on_Hf": 0.38}}, "Si_O_Si_bridges": 44, "oxygens_on_one_Si": 8, "O_O_bonds": 0}, "structure_from_the_learned_potentials": {"cell_angstrom": [10.5, 10.5, 30.0], "elements": "O O O Si O Si O Si O O O Si Si O Si O Si O O Si O O O Si Si O O O Si Si O Si O Si O Si O Si O Si O O Si O Si O O O O Si O O O O O O O O O O Si O Si O Si O O O O O Si O O O O O Hf O Hf Hf Hf Hf O O O O Hf O O Hf O O Hf O O Hf O O Hf O O O Hf O O O O Hf O Hf Hf O O O Hf O Hf O Hf O Hf O O Hf O O O O O O O O O O Hf Hf O Hf O Hf O O Hf O Na O La Na O La La Na O O La O La O O La Na O O O Na Na O O", "tags": "000101100101110000010110110111000110101010011011010010101100001101010001111121112211212122222212221121112121221222111212111222212112112122122112111111111111111111111111", "positions_angstrom": [[5.747, 2.725, 7.76], [1.735, 3.892, 5.792], [0.318, 4.396, 7.938], [6.372, 2.976, 9.23], [6.294, 5.914, 7.62], [4.576, 3.858, 11.594], [9.604, 2.58, 14.654], [0.259, 4.372, 6.311], [9.318, 0.576, 5.53], [1.124, 4.688, 13.331], [5.131, 6.697, 5.524], [8.286, 1.056, 10.971], [0.536, 5.142, 9.416], [0.026, 0.164, 13.951], [8.843, 1.992, 6.19], [10.344, 5.91, 5.908], [7.461, 5.685, 8.722], [9.013, 8.357, 6.17], [1.593, 8.544, 7.894], [7.021, 8.832, 10.732], [6.5, 4.325, 5.569], [5.866, 9.179, 9.617], [7.417, 10.24, 11.469], [5.953, 2.95, 6.171], [1.79, 7.85, 9.34], [6.147, 7.938, 11.796], [3.918, 0.04, 8.757], [9.868, 6.03, 10.176], [9.773, 7.541, 10.882], [4.357, 8.979, 9.044], [9.634, 3.344, 5.7], [9.035, 6.769, 6.372], [1.346, 0.962, 8.562], [1.382, 3.748, 12.086], [5.343, 3.002, 12.706], [6.416, 5.857, 5.991], [0.6, 8.358, 10.292], [2.049, 9.017, 6.411], [7.128, 1.794, 10.077], [10.226, 0.905, 8.593], [6.895, 6.221, 10.139], [4.352, 7.884, 7.863], [3.193, 3.701, 6.52], [1.758, 6.229, 9.215], [6.142, 6.311, 11.57], [0.735, 9.336, 5.554], [3.191, 8.391, 10.034], [6.899, 5.727, 12.861], [9.304, 1.963, 7.759], [6.544, 6.304, 14.409], [8.743, 6.346, 7.944], [9.842, 10.011, 7.866], [0.872, 4.018, 10.543], [4.4, 3.028, 5.607], [8.424, 8.26, 10.205], [3.531, 5.275, 7.001], [5.064, 3.314, 10.12], [4.748, 5.489, 11.501], [7.236, 1.981, 5.855], [2.794, 10.474, 6.519], [9.833, 9.723, 6.266], [7.792, 6.409, 5.416], [10.084, 1.632, 13.445], [0.893, 2.224, 12.582], [3.943, 6.858, 6.627], [9.634, 0.843, 10.106], [7.516, 4.09, 9.039], [9.835, 7.719, 12.424], [2.828, 7.73, 5.814], [3.059, 2.506, 7.642], [2.815, 0.906, 7.872], [9.406, 9.024, 16.87], [0.51, 3.067, 18.871], [7.588, 2.74, 18.914], [9.514, 4.734, 17.204], [2.304, 7.97, 21.002], [0.517, 5.665, 24.153], [2.045, 5.611, 20.21], [9.157, 4.043, 19.114], [0.557, 1.49, 20.366], [2.268, 8.329, 23.048], [7.516, 5.666, 24.153], [9.41, 5.623, 20.315], [2.254, 0.386, 20.558], [7.517, 6.918, 22.57], [7.508, 10.457, 18.832], [9.266, 8.329, 23.051], [5.758, 2.768, 20.834], [7.514, 4.194, 22.765], [5.763, 3.078, 23.055], [0.515, 9.444, 22.766], [9.265, 4.518, 24.58], [7.518, 0.413, 24.159], [7.514, 1.667, 22.578], [7.648, 7.948, 18.964], [0.516, 0.412, 24.16], [5.771, 9.766, 24.581], [2.266, 4.516, 24.583], [2.33, 4.036, 19.067], [2.798, 8.677, 16.032], [7.519, 9.446, 22.762], [5.805, 8.03, 20.831], [7.486, 6.63, 20.479], [0.369, 0.273, 18.554], [5.761, 1.71, 24.532], [0.402, 8.015, 18.832], [2.264, 6.958, 24.521], [0.539, 6.984, 20.487], [5.766, 6.961, 24.523], [4.015, 5.665, 24.151], [4.305, 1.666, 17.106], [4.013, 4.192, 22.763], [9.264, 9.764, 24.584], [9.268, 1.708, 24.532], [3.994, 1.286, 20.509], [9.271, 8.135, 20.925], [5.819, 9.195, 18.994], [2.263, 1.706, 24.534], [9.338, 9.41, 19.07], [5.763, 4.52, 24.577], [5.788, 3.996, 19.179], [5.778, 5.502, 20.737], [5.722, 0.206, 20.616], [2.264, 3.075, 23.058], [0.516, 6.917, 22.568], [4.016, 6.918, 22.568], [2.268, 9.763, 24.578], [5.487, 3.262, 17.226], [9.268, 6.959, 24.525], [4.377, 0.156, 18.43], [2.216, 2.907, 20.92], [0.516, 1.665, 22.576], [3.786, 10.347, 13.058], [4.085, 7.887, 18.923], [9.264, 3.077, 23.057], [4.011, 6.662, 20.472], [4.013, 1.666, 22.576], [5.769, 8.329, 23.049], [7.354, 5.297, 18.772], [4.018, 0.413, 24.159], [4.021, 9.445, 22.765], [9.276, 2.843, 20.887], [7.511, 1.317, 20.417], [0.516, 4.192, 22.766], [7.578, 3.306, 16.472], [5.824, 8.365, 17.038], [4.985, 9.106, 14.907], [5.086, 0.712, 11.225], [8.771, 1.732, 12.361], [3.78, 6.68, 16.919], [3.482, 1.77, 13.881], [8.881, 8.998, 13.884], [7.298, 5.246, 15.343], [5.081, 0.902, 15.427], [8.077, 7.036, 16.88], [2.508, 1.79, 16.137], [0.888, 10.071, 16.386], [9.332, 0.323, 20.606], [3.808, 2.631, 18.967], [0.603, 4.091, 15.727], [2.354, 9.268, 19.144], [3.009, 3.474, 11.84], [4.15, 5.23, 18.873], [2.158, 4.843, 17.167], [1.39, 9.207, 12.491], [7.516, 3.562, 13.501], [7.206, 7.779, 14.636], [4.961, 6.539, 14.718]]}, "structure_after_r2SCAN": {"cell_angstrom": [10.5, 10.5, 30.0], "elements": "O O O Si O Si O Si O O O Si Si O Si O Si O O Si O O O Si Si O O O Si Si O Si O Si O Si O Si O Si O O Si O Si O O O O Si O O O O O O O O O O Si O Si O Si O O O O O Si O O O O O Hf O Hf Hf Hf Hf O O O O Hf O O Hf O O Hf O O Hf O O Hf O O O Hf O O O O Hf O Hf Hf O O O Hf O Hf O Hf O Hf O O Hf O O O O O O O O O O Hf Hf O Hf O Hf O O Hf O Na O La Na O La La Na O O La O La O O La Na O O O Na Na O O", "tags": "000101100101110000010110110111000110101010011011010010101100001101010001111121112211212122222212221121112121221222111212111222212112112122122112111111111111111111111111", "positions_angstrom": [[5.747, 2.725, 7.76], [1.735, 3.892, 5.792], [0.318, 4.396, 7.938], [6.37, 2.988, 9.226], [6.294, 5.914, 7.62], [4.543, 3.919, 11.516], [9.624, 2.601, 14.581], [0.259, 4.372, 6.311], [9.318, 0.576, 5.53], [1.258, 4.694, 13.288], [5.131, 6.697, 5.524], [8.264, 1.062, 10.954], [0.51, 5.178, 9.407], [0.108, 0.207, 13.796], [8.843, 1.992, 6.19], [10.344, 5.91, 5.908], [7.461, 5.685, 8.722], [9.013, 8.357, 6.17], [1.593, 8.544, 7.894], [7.006, 8.841, 10.724], [6.5, 4.325, 5.569], [5.88, 9.187, 9.574], [7.389, 10.257, 11.445], [5.953, 2.95, 6.171], [1.782, 7.864, 9.35], [6.093, 7.96, 11.754], [3.918, 0.04, 8.757], [9.848, 6.075, 10.15], [9.775, 7.572, 10.895], [4.36, 8.977, 9.05], [9.634, 3.344, 5.7], [9.035, 6.769, 6.372], [1.346, 0.962, 8.562], [1.392, 3.771, 12.021], [5.312, 3.076, 12.624], [6.416, 5.857, 5.991], [0.588, 8.391, 10.273], [2.049, 9.017, 6.411], [7.108, 1.785, 10.039], [10.226, 0.905, 8.593], [6.861, 6.264, 10.088], [4.352, 7.884, 7.863], [3.193, 3.701, 6.52], [1.742, 6.247, 9.199], [6.102, 6.336, 11.519], [0.735, 9.336, 5.554], [3.191, 8.384, 10.025], [6.928, 5.705, 12.73], [9.304, 1.963, 7.759], [6.598, 6.349, 14.265], [8.743, 6.346, 7.944], [9.842, 10.011, 7.866], [0.805, 4.046, 10.514], [4.4, 3.028, 5.607], [8.422, 8.281, 10.222], [3.531, 5.275, 7.001], [5.055, 3.375, 10.054], [4.69, 5.549, 11.424], [7.236, 1.981, 5.855], [2.794, 10.474, 6.519], [9.833, 9.723, 6.266], [7.792, 6.409, 5.416], [10.091, 1.669, 13.368], [0.862, 2.268, 12.467], [3.943, 6.858, 6.627], [9.611, 0.836, 10.087], [7.516, 4.09, 9.039], [9.884, 7.718, 12.436], [2.828, 7.73, 5.814], [3.059, 2.506, 7.642], [2.815, 0.906, 7.872], [9.532, 9.128, 16.53], [0.72, 3.289, 18.548], [7.799, 2.94, 18.645], [9.665, 4.901, 16.926], [2.511, 8.228, 20.697], [0.724, 5.9, 23.853], [2.254, 5.859, 19.966], [9.36, 4.254, 18.86], [0.738, 1.706, 20.071], [2.475, 8.565, 22.748], [7.723, 5.901, 23.853], [9.638, 5.877, 19.985], [2.438, 0.626, 20.258], [7.724, 7.153, 22.269], [7.695, 10.664, 18.528], [9.473, 8.564, 22.751], [5.952, 2.972, 20.54], [7.722, 4.429, 22.465], [5.97, 3.313, 22.755], [0.722, 9.68, 22.465], [9.472, 4.753, 24.28], [7.725, 0.649, 23.859], [7.721, 1.902, 22.277], [7.841, 8.141, 18.659], [0.723, 0.648, 23.859], [5.978, 10.002, 24.28], [2.473, 4.751, 24.283], [2.535, 4.266, 18.855], [2.955, 8.818, 15.694], [7.726, 9.682, 22.462], [6.015, 8.245, 20.519], [7.678, 6.842, 20.2], [0.506, 0.486, 18.259], [5.968, 1.945, 24.232], [0.615, 8.258, 18.499], [2.472, 7.193, 24.221], [0.76, 7.244, 20.188], [5.973, 7.196, 24.223], [4.222, 5.901, 23.851], [4.449, 1.888, 16.84], [4.22, 4.428, 22.463], [9.471, 10.0, 24.283], [9.475, 1.943, 24.232], [4.196, 1.494, 20.227], [9.482, 8.381, 20.61], [6.002, 9.385, 18.676], [2.471, 1.941, 24.234], [9.484, 9.608, 18.812], [5.971, 4.755, 24.277], [5.989, 4.189, 18.898], [5.985, 5.71, 20.456], [5.914, 0.41, 20.32], [2.471, 3.31, 22.758], [0.723, 7.152, 22.268], [4.224, 7.153, 22.268], [2.476, 9.999, 24.278], [5.701, 3.4, 16.96], [9.476, 7.194, 24.225], [4.564, 0.373, 18.137], [2.396, 3.142, 20.632], [0.723, 1.901, 22.276], [3.828, 10.351, 12.8], [4.263, 8.097, 18.637], [9.471, 3.313, 22.757], [4.215, 6.884, 20.193], [4.22, 1.902, 22.276], [5.976, 8.565, 22.749], [7.559, 5.487, 18.517], [4.225, 0.648, 23.858], [4.228, 9.681, 22.465], [9.506, 3.072, 20.594], [7.689, 1.517, 20.133], [0.723, 4.428, 22.466], [7.828, 3.334, 16.285], [5.979, 8.56, 16.752], [5.166, 9.222, 14.649], [5.087, 0.752, 11.098], [8.742, 1.759, 12.323], [3.889, 6.847, 16.66], [3.45, 1.759, 13.669], [9.054, 9.044, 13.979], [7.274, 5.29, 15.242], [5.12, 1.044, 15.145], [8.295, 7.066, 16.646], [2.619, 2.079, 15.899], [1.013, 10.098, 16.184], [9.512, 0.541, 20.318], [3.99, 2.842, 18.692], [0.829, 4.018, 15.675], [2.565, 9.511, 18.858], [2.986, 3.479, 11.658], [4.345, 5.422, 18.616], [2.303, 5.106, 16.965], [1.555, 9.183, 12.501], [7.452, 3.559, 13.488], [7.325, 7.792, 14.424], [5.014, 6.648, 14.463]]}, "run_times": ["melt and quench of 2 cells with the learned potential PET-MAD, 64 runs (168 atoms): 3,001 to 10,819 s each on 4 vCPUs (AMD EPYC, Intel Xeon).", "r²SCAN relaxation, 126 runs (168 atoms): 140 to 1,086 s each on 16 vCPUs (AMD EPYC, Intel Xeon).", "HSE06 single point, 4 runs (168 atoms): 629 to 934 s each on 16 vCPUs (AMD EPYC, Intel Xeon)."]}